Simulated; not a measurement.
{"formula": "Ba2Cu3Au", "space_group": "Fmmm", "property": "optical response and colour of a metal", "method": {"name": "r²SCAN", "program": "dft", "known_error": "In our tests on 21 metals, its reflectance near 633 nm missed the measured one by 4 percentage points in the median, but by 19 to 28 in copper, TiN and AuAl₂, and in an earlier test by 38 in VN."}, "notes": ["The spectrum is that of independent particles, without local fields or spin–orbit coupling. The free electrons' damping isn't calculated, but taken as 0.1 eV. The transitions between bands are smeared by 0.1 eV, and their lifetimes, which would smooth peaks and dips, are left out.", "A reflectance is a flat surface's at normal incidence, and the colour is that of its mirror reflection in daylight. They and ε are means over polarisations. The film is free-standing and has that mean ε, and the sunlight is AM1.5G. The sphere is far smaller than the wavelength, and a value for a range is a mean over photon energy.", "r²SCAN puts the filled d bands of Cu too high, so any transitions from them begin too low, in a true metal by some tenths of an eV.", "The lowest plasmon is taken as the first energy at which ε₁ rises through zero with an ε₂ under 2, or under 5 if that zero is sharp. The strongest peak of energy loss can lie far higher."], "structure": {"cell": {"a": 8.938, "b": 8.882, "c": 15.456}, "sites": [["Ba", "8f", 0.25, 0.25, 0.25], ["Ba", "8g", 0.249, 0, 0], ["Cu", "8i", 0, 0, 0.3393], ["Cu", "16m", 0, 0.2405, 0.4198], ["Au", "8i", 0, 0, 0.1672]], "relaxed_in": "r²SCAN", "starting_structure": "a calculated one from the Alexandria database"}, "values": {"unscreened_plasma_energy_of_free_electrons_eV": 3.74, "least_unscreened_plasma_energy_over_polarisations_eV": 3.36, "polarisation_of_plasmon_and_onset": "along c", "lowest_plasmon_eV": 6.79, "interband_onset_eV": null, "reflectance_percent": {"450 nm": 48, "550 nm": 46, "633 nm": 51, "650 nm": 52}, "permittivity_at_633_nm": {"ε1": -3.9, "ε2": 13}, "interband_ε2": {"0.5 eV": 29, "0.75 eV": 28, "1 eV": 20, "1.25 eV": 16, "1.5 eV": 19, "2 eV": 12, "3 eV": 7.9, "5 eV": 3.2}, "plasmonic_quality_−ε1/ε2_at_633_nm": 0.31, "colour_CIELAB": {"L*": 74, "a*": 5, "b*": 0, "C*": 5}, "sunlight_absorbed_by_an_opaque_piece_percent": 46, "daylight_through_a_10_nm_film_percent": 38, "width_of_hyperbolic_range_eV": 0.0, "absorption_of_a_small_sphere_in_water_um2_per_um3": {"400 to 700 nm": 23, "700 to 1350 nm": 8.2}, "mean_interband_ε2_from_800_to_2500_nm": 22}, "ground_state": {"method": "r²SCAN", "program": "dft", "energy_above_hull_meV_per_atom": 53, "magnetic_order": "none"}, "notes_on_the_results": {"notes": ["The free electrons' plasma energy is 3.74 eV (3.4 along a, 3.8 along b and 4.0 along c). The plasmon is given for light polarised along c, where the crystal conducts best. That polarisation's ε₁ first rises through zero at 1.27 eV, but with an ε₂ of 21 that is too damped to count as a plasmon. The lowest zero that is sharp, or has little loss, is the plasmon at 6.79 eV. By axis, the lowest plasmons are: none under 8 eV (a zero at 1.22 eV is too damped) along a, 6.90 eV (a zero at 1.26 eV is too damped) along b and 6.79 eV (a zero at 1.27 eV is too damped) along c.", "For light polarised along c, the ε₂ of the transitions between bands is already over 1 at 0.3 eV, the lowest energy that is looked at, so no onset is given. A clear window, in which it stays under 1 just above the plasmon, is looked for only where the plasmon lies under 5 eV.", "At 633 nm, by axis, ε is 1.4 + 8.1i along a, −6.4 + 15i along b and −6.6 + 15i along c. Depending on the polarisation, it reflects 36% along a, 59% along b and 59% along c, a contrast of 24 points by the unrounded values.", "Between 0.5 and 5 eV, a small sphere of it in water absorbs with its most prominent peak at 4.84 eV, where its cross-section for each volume is 122 μm² per μm³ and ε is −2.1 + 2.6i for the polarisation that absorbs most. The sphere's plasmon needs ε₁ near −3.5 and a small ε₂.", "From 1.35 eV to 4.57 eV, ε₁ is negative for one polarisation and positive for another, and that is the widest of several such stretches. But to count as hyperbolic it has to be larger in size than ε₂ in both, and no such range is 0.05 eV wide. Within that stretch it comes nearest at 3.51 eV, where ε is 2.5 + 5.5i along a, −2.7 + 6.1i along b and −2.7 + 6.1i along c."]}, "run_times": {"this_property": ["r²SCAN single point with independent-particle optics (12 atoms, 200 k-points, 100-point k-mesh for the optics, 204 bands, k·p interpolation between the k-points): 3.1 min on 4 vCPUs (Intel Xeon)."]}}